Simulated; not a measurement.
{"formula": "Na3ErBi2Se6", "space_group": "C2/m", "property": "relaxed structure and formation energy", "method": {"name": "r²SCAN+rVV10", "program": "Our DFT code, and our DFT code for spin–orbit coupling"}, "notes": ["A learned potential took the relaxation's first steps, and DFT finished it. No distortion of lower symmetry was looked for, except any that an order of spins or orbitals brings, so the crystal may be unstable against one.", "The values with spin–orbit coupling rest on a further run, with no atom moved. All the others leave it out. In our tests on four compounds of Pb, formation energies lay 0.12 eV per atom below measured enthalpies on average without the coupling, and 0.03 below with it.", "The hull is built from a list of measured and predicted phases of these elements, in the same method. Most of those were relaxed by a learned potential and then loosely by DFT, which in a few left the potential's cell as it was.", "A label such as Na1 counts that element's sites, in the structure's order.", "Our list of phases has no other structure of this formula, so none was compared.", "Er is calculated as trivalent, with its 4f electrons held in the core, so their moment and levels are left out. Its PAW file is pslibrary's, regenerated with an added f projector that was set by agreement with VASP.", "Without spin–orbit coupling, the gap in r²SCAN+rVV10 of a compound of Pb, Bi or Po can be far wider than the real one, as it is in PbTe and Bi₂Te₃.", "With spin–orbit coupling a gap in r²SCAN+rVV10 is usually too narrow, so it needn't be nearer the real one than the gap without."], "structure": {"cell": {"a": 7.193, "b": 12.46, "c": 7.316, "beta": 109.15}, "sites": [["Na", "2a", 0, 0, 0], ["Na", "4g", 0, 0.3274, 0], ["Er", "2d", 0, 0.5, 0.5], ["Bi", "4h", 0, 0.1658, 0.5], ["Se", "4i", 0.2555, 0, 0.7385], ["Se", "8j", 0.2411, 0.3379, 0.7371]], "relaxed_in": "r²SCAN+rVV10", "before_relaxation": {"source": "a calculated one from the Alexandria database", "space_group": "C2/m", "cell": {"a": 7.276, "b": 12.61, "c": 7.468, "beta": 108.99}, "sites": [["Na", "2a", 0, 0, 0], ["Na", "4g", 0, 0.3271, 0], ["Er", "2d", 0, 0.5, 0.5], ["Bi", "4h", 0, 0.1658, 0.5], ["Se", "4i", 0.2542, 0, 0.7346], ["Se", "8j", 0.2398, 0.3379, 0.7334]]}}, "values": {"formation_energy_eV_per_atom": -1.231, "energy_above_hull_meV_per_atom": 3, "band_gap_eV": 2.1, "gap_is_direct": false, "least_direct_gap_eV": 2.35, "density_g_per_cm3": 6.05, "volume_Å3_per_atom": 25.81, "magnetic_order_without_4f_moments": "none", "formation_energy_with_spin_orbit_eV_per_atom": -1.178, "band_gap_with_spin_orbit_eV": 1.48, "least_direct_gap_with_spin_orbit_eV": 1.74, "dimensions_of_bonding": 3, "is_polar": false, "nearest_neighbours_Å": {"Er–Se": 2.85, "Bi–Se": 2.93, "Na–Se": 2.98}, "neighbours": {"Na1": "6 Se (4 at 2.98 and 2 at 3.06 Å) [NaSe₆ octahedron, angles 85 to 95°]", "Na2": "6 Se (2 at 2.98, 2 at 3.01 and 2 at 3.03 Å) [NaSe₆ octahedron, angles 84 to 94°]", "Er": "6 Se at 2.85 Å [ErSe₆ octahedron]", "Bi": "6 Se (4 at 2.93 and 2 at 2.94 Å) [BiSe₆ octahedron]", "Se1": "1 Er at 2.85 Å, 2 Bi at 2.93 Å and 3 Na (2 at 3.03 and 1 at 3.06 Å)", "Se2": "1 Er at 2.85 Å, 2 Bi at 2.93 and 2.94 Å and 3 Na (2 at 2.98 and 1 at 3.01 Å)"}, "lowest_mixture_of_other_formulas": [{"formula": "NaBiSe2", "space_group": "R-3m", "share_of_atoms": 0.667, "formation_energy_eV_per_atom": -0.859, "structure_is_from": "the Materials Project"}, {"formula": "NaErSe2", "space_group": "R-3m", "share_of_atoms": 0.333, "formation_energy_eV_per_atom": -1.986, "structure_is_from": "the Materials Project"}], "energy_above_that_mixture_meV_per_atom": 3}, "notes_on_the_results": {"notes": ["Through its 6 Se, each Na shares edges with 6 Na, 2 Er and 4 Bi, and corners with 2 Er and 4 Bi. Through its 6 Se, Er shares edges with 6 Na and 6 Bi, and corners with 6 Na. Through its 6 Se, Bi shares edges with 6 Na, 3 Er and 3 Bi, and corners with 6 Na.", "The formation energy is relative to bcc Na, hcp Er (with weak ferromagnetic 5d moments in r²SCAN+rVV10; another order or stacking of that metal may lie slightly lower), rhombohedral Bi and trigonal Se.", "Formation energies here have false steps from one lanthanide to the next. The energy above the hull mostly cancels these steps. These calculations overstate the lanthanides' contraction. In our r²SCAN tests against measured cells, insulators' volumes were typically 2% too large with Pr or Nd and 1 to 2% too small with Dy to Tm, against 0.5% too large with Y, La or Lu.", "No moments survive from a start with parallel spins.", "The band gap is indirect, from the zone-boundary point k = (0, 1, 0) to a point near k = (0.01, 0, 0.31). The least direct gap lies at a point near k = (0.06, 0, 0.26). Here k is in the reciprocal axes of the conventional cell.", "The earlier builds can't add it with PAW files that hold 4f electrons in the core. The two runs' gaps are 1.48 eV with the coupling and 2.09 eV without it, and the gap that is given adds that change to the ground state's own."], "on_the_method": {"known_error": "On compounds with a large volume per atom in our tests, it missed measured formation enthalpies by 0.06 eV per atom and volumes by 1.7% on average. Its competing phases and elements may have used any of our builds. Put on one zero, their energies agreed within 0.13 meV per atom in nine of ten, but about one magnetic run in fifty ended in another state."}}, "run_times": {"relaxation_and_ground_state": ["The learned potential PET-OMat, first guess at the structure, which DFT may not use (12 atoms): 8 s on 4 vCPUs (AMD EPYC).", "Our DFT code, r²SCAN+rVV10 single point (12 atoms, 40 k-points, spin-polarised): 29 s on 4 vCPUs (Intel Xeon).", "Our DFT code, r²SCAN+rVV10 single point (12 atoms, 135 k-points): 12 s on 16 vCPUs (Intel Xeon).", "Our DFT code, r²SCAN+rVV10 relaxation (12 atoms, 40 k-points, 5 steps): 12 s on 16 vCPUs (Intel Xeon).", "Our DFT code, r²SCAN+rVV10 single point with band energies (12 atoms, 36 k-points, bands at 80 k-points): 15 s on 16 vCPUs (Intel Xeon).", "Our DFT code, r²SCAN+rVV10 single point with band energies (12 atoms, 36 k-points, bands at 22 k-points): 31 s on 4 vCPUs (Intel Xeon).", "Our DFT code, r²SCAN+rVV10 single point with band energies (12 atoms, 3×3×3 k-mesh, bands at 12 k-points): 12 s on 4 vCPUs (AMD EPYC).", "Our DFT code, r²SCAN+rVV10+SOC single point with band energies (12 atoms, 3×3×3 k-mesh, bands at 12 k-points, with a search for the band edges over many further k-points): 71 s on 4 vCPUs (Intel Xeon).", "Together these used 20 vCPU-minutes."]}}